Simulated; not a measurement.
{"formula": "CsLi2P", "space_group": "R-3m", "property": "effective masses", "method": {"name": "r²SCAN+rVV10 without spin–orbit coupling or phonons, as the bare bands' conductivity masses, averaged over each edge's carriers at 300 K", "program": "The DFT code and BoltzTraP2 26.3.1", "known_error": "In our tests against HSE06 with spin–orbit coupling, r²SCAN's mean masses were 8% off for the electrons of 12 semiconductors and 13% off for the holes of nine, which were mostly too light."}, "notes": ["A carrier's mass is the harmonic mean over directions.", "The distance to the next band is the least at one k-point, among the states within 0.1 eV of the edge.", "Spin–orbit coupling splits a degenerate valence top, and can make the holes' density-of-states mass lighter."], "caution": "The crystal's structure or ground state is in some doubt; see the notes after the results.", "structure": {"cell": {"a": 4.345, "c": 18.404}, "sites": [["Cs", "3a", 0, 0, 0], ["Li", "6c", 0, 0, 0.1795], ["P", "3b", 0, 0, 0.5]], "relaxed_in": "r²SCAN+rVV10", "starting_structure": "a calculated one from the Alexandria database"}, "values": {"electron_mass_mₑ": 0.32, "electron_masses_by_direction_mₑ": {"in the ab plane": 0.4, "along c": 0.22}, "electron_density_of_states_mass_mₑ": 0.32, "effective_density_of_conduction_states_at_300_K_per_cm3": 4.5e+18, "conduction_bottom_at": "Γ", "distance_to_the_next_conduction_band_eV": 2.59, "hole_mass_mₑ": 0.69, "hole_masses_by_direction_mₑ": {"in the ab plane": 0.47, "along c": 8.8}, "hole_density_of_states_mass_mₑ": 1.8, "effective_density_of_valence_states_at_300_K_per_cm3": 6e+19, "valence_top_at": "Γ", "distance_to_the_next_valence_band_eV": 0.0}, "ground_state": {"method": "r²SCAN+rVV10", "program": "dft", "energy_above_hull_meV_per_atom": 0, "magnetic_order": "none"}, "notes_on_the_results": {"notes": ["Two bands meet at the valence top, to within 5 meV.", "The remaining notes are on the crystal's structure and ground state.", "At its size, the gap in r²SCAN+rVV10 is typically 20 to 40% too narrow, by our tests, and can be under half the real one."]}, "run_times": {"this_property": ["r²SCAN+rVV10 single point with band energies, 6 runs (4 atoms, 196 k-points): from 7 s (bands at 72 k-points) to 12 s (bands at 320 k-points) on 4 vCPUs (Intel Xeon), summing to 60 s.", "BoltzTraP2, band interpolation and Boltzmann transport (4 atoms, 3 bands, 545 irreducible k-points): 56 s on 4 vCPUs (AMD EPYC).", "Together these used 7.7 vCPU-minutes."]}}